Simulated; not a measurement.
{"material": "Ia-3 Y₂O₃(110) on Im-3m Mo(110)", "what": "A dielectric film's permittivity, and the inverse capacitance of its ideal interface, calculated in r²SCAN+rVV10", "check_against_measurements": "The interface capacitance from this method failed its check against measurements, so it is only an ideal, abrupt interface's and shouldn't be taken for a real device's. On six measured capacitors it did worse than guessing, being about 60 m²/F too low for two of amorphous Al₂O₃, for which sapphire stood in, and from 7 too low to 9 too high for the others. The permittivities were far better than guessing, but also missed the bars that were set beforehand: the static one through a few crystals with soft modes, and the electronic one narrowly.", "cell": {"method": "Both lattices are from r²SCAN+rVV10 in VASP, and the electrode is strained to fit the film. This is the pair's smallest fit, whose faces needn't be those that would grow. The learned potential PET-MAD, with D3's dispersion, relaxed 32 placings and chose the endings and how the two lie. r²SCAN+rVV10 in our DFT code then relaxed the stack to 0.01 eV/Å, within any symmetry that it nearly had, and with the electrode's last 3 Å held where that potential left it. The DFT runs have no spin. It wasn't searched for unstable modes, and nothing tests whether the two would react.", "film": {"bulk_lattice_lengths_A": [10.585, 10.585, 10.585], "atoms": 140, "thickness_between_outer_atoms_A": 25.7, "plane_at_the_interface_before_relaxing": "4 O and 3 Y"}, "electrode": {"bulk_lattice_lengths_A": [3.149, 3.149, 3.149], "atoms": 60, "thickness_between_outer_atoms_A": 9.7, "plane_at_the_interface_before_relaxing": "12 Mo", "strain_in_the_plane": "−3.0% and −3.0%"}, "shortest_distance_across": "1.99 Å, from the electrode's Mo to the film's O"}, "definitions": "The permittivity is along the film's normal. For a film of thickness t, 1/C per area is t/(ε ε₀) plus this one interface's inverse capacitance, and a capacitor's other interface adds its own. t counts from where the film would begin if all its atoms had the density of its middle, and each Å by which that plane is moved into the film adds 11.29/ε m²/F. A negative value only means that the film acts thinner than t. The added oxide thickness is the same quantity in Å of SiO₂. The electrode's imperfect screening is included. A small part of that, the Fermi level's rise within its bands, was worked out from its levels outside the program. Here t counts from 1.20 Å above the electrode's highest atom. Our DFT code's own output counts t from the input's dielectric_boundary, midway between the two sides, and lacks that small part, so it prints another value.", "with_relaxed_ions": {"method": "r²SCAN+rVV10, on 3×3 k-points with 0.15 eV of Gaussian smearing. A charged sheet over the film draws in 3×10¹² holes per cm², and the values come from a straight line through the potential's change in the film. The ions relax in its field, at 0 K, with the film free along its normal and in shear but clamped in its plane. Constant forces cancel those that the first relaxation left. Electrons were tried first, with frozen ions, and gave no value.", "program": "Our DFT code (PAW, 500 eV)", "known_error": "The permittivity was a median of 4% from measurements at room temperature, on 39 crystals, but four of the five measured above 30 came out 18 to 110% too high. The inverse capacitance failed its check, and in trials on about 40 stacks a thicker film, a tighter relaxation or an electrode's finer k-mesh moved it by up to 0.8 m²/F, but for one that then fell into another structure. Along one direction, this crystal's permittivity was 16% too high in a stack and 16% in the bulk.", "errors_from_the_lines_bend_and_any_leak_alone": {"permittivity": 0.09, "inverse_capacitance_m2_per_F": 0.08}, "static_permittivity": 12.5, "inverse_interface_capacitance_m2_per_F": -0.1, "added_oxide_thickness_A": -0.1}, "with_frozen_ions": {"method": "r²SCAN+rVV10, on 3×3 k-points with 0.15 eV of Gaussian smearing. A charged sheet over the film draws in 3×10¹² holes per cm², and the values come from a straight line through the potential's change in the film. The ions are frozen. Electrons were tried first, with frozen ions, and gave no value.", "program": "Our DFT code (PAW, 500 eV)", "known_error": "The permittivity was 5% too high on average, against 36 measured crystals. This inverse capacitance wasn't compared with measurements. A k-mesh twice as fine moved it by up to 0.3 m²/F on ten electrodes. VASP repeated it within 0.5 on five of the six stacks that had a value in both codes.", "errors_from_the_lines_bend_and_any_leak_alone": {"permittivity": 0.007, "inverse_capacitance_m2_per_F": 0.07}, "electronic_permittivity": 3.78, "inverse_interface_capacitance_m2_per_F": -0.1, "added_oxide_thickness_A": 0.0}, "bulk_crystal": {"method": "The dielectric response of the film's bulk crystal in r²SCAN+rVV10, along the film's normal, at 0 K and in a fixed cell", "program": "our DFT code", "known_error": "Against measurements, the electronic value was 5% too high on average (41 crystals). The static one was a median of 5% off (43), but up to 60% too high where a mode is soft, and over three times too high in rutile.", "pressure_at_this_lattice_GPa": -0.1, "static_permittivity": 12.5, "electronic_permittivity": 3.78}, "structure": {"about": "As relaxed above. The first 140 atoms are the film's.", "cell_in_the_plane_A": [[9.167, 0.0], [-3.056, 8.643]], "symbols": "Y O O O Y Y O O O Y O Y O O Y Y O O Y O Y O O O Y Y O O O Y O Y O O Y Y O O Y O Y O O O Y Y O O O Y O Y O O Y Y O O Y O Y O O O Y Y O O O Y O Y O O Y Y O O Y O Y O O O Y Y O O O Y O Y O O Y Y O O Y O Y O O O Y Y O O O Y O Y O O Y Y O O Y O Y O O O Y Y O O O Y O Y O O Y Y O O Y O Mo Mo Mo Mo Mo Mo Mo Mo Mo Mo Mo Mo Mo Mo Mo Mo Mo Mo Mo Mo Mo Mo Mo Mo Mo Mo Mo Mo Mo Mo Mo Mo Mo Mo Mo Mo Mo Mo Mo Mo Mo Mo Mo Mo Mo Mo Mo Mo Mo Mo Mo Mo Mo Mo Mo Mo Mo Mo Mo Mo", "positions_A": "7.87 0.87 42.16; 2.38 3.75 42.20; -0.94 5.21 42.22; 0.89 0.88 42.13; -1.71 7.31 41.97; 4.37 3.00 41.95; 0.40 7.66 41.82; 5.13 7.47 41.88; 5.70 1.27 42.01; 1.22 5.57 41.79; 5.38 4.29 40.60; 1.36 2.35 40.59; 8.18 2.15 40.46; 2.59 6.66 40.31; 1.58 8.67 40.34; 7.63 4.37 40.27; 3.57 2.07 40.19; -2.07 6.55 39.94; 4.76 6.39 39.99; 0.70 4.48 39.94; 4.81 3.14 38.58; 0.50 7.64 38.54; 1.03 1.35 38.56; 5.66 1.01 38.46; 7.86 1.42 38.35; 1.73 5.75 38.36; 5.13 7.86 38.28; 6.97 3.58 38.21; 3.93 5.17 38.20; -1.70 7.79 38.13; 0.87 4.38 36.82; 4.41 0.20 36.76; 3.81 2.45 36.73; 6.86 6.23 36.58; 1.55 2.23 36.52; 4.61 6.54 36.50; 2.35 6.86 36.42; 8.47 2.00 36.26; -1.31 4.25 36.26; 2.22 0.08 36.18; 1.75 5.32 34.87; 5.27 7.90 34.79; 5.27 0.86 34.79; 4.07 5.24 34.71; 4.41 3.02 34.63; -1.70 7.35 34.63; 6.61 3.45 34.55; 2.08 3.12 34.48; -0.45 5.47 34.47; 7.46 1.29 34.39; -0.71 8.62 33.08; 4.41 6.69 33.00; 2.08 6.50 33.00; -0.45 2.37 32.84; -1.51 4.39 32.76; 4.60 0.06 32.76; 6.61 6.41 32.68; 4.07 2.27 32.52; 1.75 2.09 32.52; 6.86 0.15 32.44; -1.31 7.49 31.13; 6.60 3.31 31.06; 4.07 5.65 31.04; -0.45 5.33 30.97; 1.75 5.75 30.89; 7.86 1.43 30.89; 2.08 3.53 30.81; 0.88 7.91 30.73; 0.88 0.87 30.73; 4.41 3.45 30.65; 3.93 8.70 29.34; 7.46 4.53 29.26; -2.31 6.78 29.25; 3.80 1.91 29.10; 4.60 6.55 29.02; 1.55 2.23 29.02; -0.71 2.55 28.94; 2.35 6.32 28.78; 1.75 8.57 28.77; 5.27 4.39 28.70; 7.86 1.00 27.40; 2.22 3.58 27.32; -0.84 5.19 27.31; 1.02 0.92 27.24; -1.71 7.35 27.15; 4.41 3.03 27.14; 0.49 7.77 27.06; 5.14 7.44 26.99; 5.66 1.14 26.98; 1.35 5.61 26.91; 5.40 4.30 25.59; 1.35 2.37 25.53; 8.19 2.19 25.53; 2.60 6.69 25.36; 4.60 0.07 25.27; -1.51 4.39 25.29; 3.55 2.09 25.19; -2.04 6.59 25.04; 4.80 6.40 25.03; 0.74 4.48 24.97; 4.80 3.16 23.63; 0.49 7.63 23.56; 1.01 1.33 23.58; 5.65 1.00 23.47; 7.85 1.41 23.45; 1.75 5.75 23.41; 5.13 7.85 23.31; 6.99 3.58 23.27; 3.94 5.19 23.23; -1.71 7.77 23.15; 0.87 4.37 21.88; 4.39 0.19 21.74; 3.82 2.44 21.74; 6.84 6.24 21.59; 1.56 2.22 21.55; 4.60 6.53 21.51; 2.37 6.87 21.49; 8.44 1.98 21.36; -1.31 4.26 21.33; -0.87 8.69 21.24; 1.77 5.34 19.92; 5.20 7.86 19.65; 5.26 0.89 19.74; 4.12 5.21 19.74; 4.39 3.02 19.59; -1.73 7.32 19.59; 6.60 3.47 19.62; 2.12 3.14 19.55; -0.45 5.45 19.51; 7.46 1.30 19.57; 2.34 0.10 18.36; 4.35 6.60 17.98; 2.24 6.75 18.39; -0.45 2.32 18.22; -1.40 4.28 17.90; 1.37 8.62 17.83; 6.68 6.31 17.63; 3.97 2.25 17.44; 1.62 2.01 17.73; 3.35 8.59 16.49; -1.13 3.83 6.00; -0.62 2.39 8.21; -1.14 3.82 10.49; -0.63 2.38 12.73; -1.15 3.82 14.89; 1.42 3.11 6.00; 1.93 1.67 8.21; 1.42 3.10 10.48; 1.97 1.67 12.76; 1.44 3.14 14.89; 3.96 2.39 6.00; 4.47 0.95 8.21; 3.97 2.38 10.48; 4.49 0.96 12.81; 4.00 2.43 15.46; 6.51 1.66 6.00; 7.02 0.23 8.21; 6.50 1.66 10.48; 7.02 0.23 12.76; 6.53 1.62 15.06; -0.11 0.94 6.00; -2.66 8.15 8.21; -0.11 0.94 10.50; -2.67 8.13 12.77; -0.03 0.96 14.93; 2.44 0.22 6.00; -0.11 7.43 8.21; 2.44 0.23 10.50; -0.14 7.42 12.77; 2.42 0.15 14.96; 1.93 8.15 6.00; 2.44 6.71 8.21; 1.92 8.15 10.50; 2.44 6.71 12.75; 1.89 8.10 14.92; 4.47 7.43 6.00; 4.98 5.99 8.21; 4.48 7.43 10.48; 5.02 5.99 12.76; 4.51 7.47 15.02; -2.15 6.71 6.00; -1.64 5.27 8.21; -2.15 6.71 10.48; -1.63 5.28 12.76; -2.25 6.67 15.66; 0.40 5.99 6.00; 0.91 4.55 8.21; 0.40 5.99 10.48; 0.92 4.55 12.73; 0.37 5.98 14.98; 2.94 5.27 6.00; 3.46 3.83 8.21; 2.95 5.26 10.48; 3.45 3.83 12.76; 2.97 5.25 14.97; 5.49 4.55 6.00; 6.00 3.11 8.21; 5.49 4.55 10.49; 5.97 3.09 12.77; 5.49 4.54 14.96"}, "run_times": ["structure search with the learned potential PET-MAD and D3 (200 atoms): 345 s on 16 vCPUs (AMD EPYC).", "r²SCAN+rVV10 relaxation of the stack in our DFT code (200 atoms): 652 s on 32 vCPUs (AMD EPYC).", "r²SCAN+rVV10 gating of the stack with frozen ions in our DFT code, 2 runs (200 atoms): 784 to 874 s each on 32 vCPUs (AMD EPYC).", "r²SCAN+rVV10 gating of the stack with relaxed ions in our DFT code (200 atoms): 4,465 s on 60 vCPUs (Intel Xeon).", "r²SCAN+rVV10 dielectric response of the bulk crystal in our DFT code (40 atoms): 96 s on 32 vCPUs (AMD EPYC)."]}